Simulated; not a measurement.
{"formula": "NaCaAlSi2O7", "space_group": "P2_1", "property": "refractive index and optical absorption", "method": {"name": "r²SCAN by independent particles, moved to HSE06's gap, without excitons, local fields, phonons or spin–orbit coupling", "program": "dft", "known_error": "In our tests on 54 crystals with direct gaps over 1.2 eV, it missed the refractive index measured below the gap by 3% on average, while Abbe numbers were about a quarter too high, and absorption near the edge was often only half the measured."}, "notes": ["The onsets share the error of HSE06's gap. In our tests on 19 crystals other than halides to which it gave over 6 eV, HSE06 missed the measured gap, mostly an edge of absorption, by 0.65 eV on average, and was usually too narrow.", "The remaining notes are on the crystal's structure and ground state.", "The gap in r²SCAN is typically 20 to 30% too narrow, by our tests."], "caution": "The crystal's structure or ground state is in some doubt; see the notes after the results.", "structure": {"cell": {"a": 5.047, "b": 7.615, "c": 7.637, "beta": 91.11}, "sites": [["Na", "2a", 0.0113, 0, 0.4289], ["Ca", "2a", 0.0111, 0.3161, 0.0951], ["Al", "2a", 0.4993, 0.1609, 0.7546], ["Si", "2a", 0.4572, 0.8024, 0.6104], ["Si", "2a", 0.4473, 0.518, 0.8944], ["O", "2a", 0.2392, 0.0188, 0.0854], ["O", "2a", 0.2292, 0.3072, 0.3723], ["O", "2a", 0.2929, 0.5847, 0.0715], ["O", "2a", 0.3112, 0.982, 0.6785], ["O", "2a", 0.3105, 0.3286, 0.8505], ["O", "2a", 0.3316, 0.7558, 0.4186], ["O", "2a", 0.3279, 0.6521, 0.7427]], "relaxed_in": "r²SCAN", "starting_structure": "a calculated one from the Materials Project"}, "values": {"refractive_index_at_long_wavelengths": 1.59, "electronic_permittivity": 2.54, "refractive_index_at_589_nm": 1.61, "refractive_index_at_589_nm_by_polarisation": {"along b": 1.6, "at 15° from c": 1.6, "at 17° from a": 1.61}, "birefringence_at_long_wavelengths": 0.013, "birefringence_at_589_nm": 0.013, "abbe_number": 71, "onset_of_direct_absorption_at_1_per_μm_eV": 7.03, "onset_above_band_gap_eV": 0.54, "onset_of_direct_absorption_at_10_per_μm_eV": 7.93, "direct_absorption_at_589_nm_per_μm": 0, "efficiency_of_an_ideal_solar_cell_0.5_μm_thick_by_direct_absorption_percent": 0.0}, "measured": ["Measured on NaCaAlSi2O7 (sodium melilite, P-421m): refractive index 1.575 (at 589 nm, along c).", "Measured on NaCaAlSi2O7 (sodium melilite, P-421m): refractive index 1.58 (at 589 nm, in the basal plane)."], "ground_state": {"method": "r²SCAN", "program": "dft", "energy_above_hull_meV_per_atom": 1, "magnetic_order": "none"}, "notes_on_the_results": {"notes": ["Every transition is moved up by 1.07 eV, which makes the least direct gap 6.74 eV, as in HSE06. The band gap in HSE06 is 6.49 eV, and without phonons nothing is absorbed between the two.", "The transition across r²SCAN's least direct gap, at Γ, is weak: its Kane energy 2|p|²/m is 0.24 eV, as a mean over polarisations. The first transition at that point whose mean Kane energy is 1 eV or more lies 0.27 eV higher.", "Some polarisation reaches 1 per μm at 6.96 eV, and at 7.43 eV all of them do, a spread of 0.47 eV. The first polarisation lies along b and the last at 12° from a, 90° apart.", "Up to 14 eV, the mean ε₂, smoothed by 0.1 eV, has a peak of 2.7 at 11.1 eV.", "The remaining notes are on the crystal's structure and ground state.", "Learned potentials relaxed some other structures of this formula and put them higher, and DFT didn't calculate them, so one may still be lower."]}, "run_times": {"this_property": ["HSE06 single point (24 atoms, 16 k-points): 13 s on 16 vCPUs (AMD EPYC).", "r²SCAN single point with independent-particle optics (24 atoms, 54 k-points, 153 bands, k·p interpolation between the k-points): 2.2 min on 4 vCPUs (Intel Xeon).", "r²SCAN single point with independent-particle optics (24 atoms, 54 k-points, 1 k-point for the optics, 57 empty bands): 56 s on 4 vCPUs (Intel Xeon).", "Together these used 16 vCPU-minutes."]}}